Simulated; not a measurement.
{"formula": "ZrV3B4", "space_group": "Pmm2", "property": "relaxed structure and formation energy", "method": {"name": "r²SCAN", "program": "dft", "known_error": "On alloys and other crystals with few anions or none in our tests, it missed measured formation enthalpies by 0.05 eV per atom and volumes by 1.5% on average. Its competing phases and elements may have used any of our builds. Put on one zero, their energies agreed within 0.13 meV per atom in nine of ten, but about one magnetic run in fifty ended in another state."}, "notes": ["The hull is built from a list of measured and predicted phases of these elements, in the same method. Most of those were relaxed by a learned potential and then loosely by DFT, which in a few left the potential's cell as it was.", "In our tests the cohesive energies of 22 transition metals missed by 0.4 eV per atom on average, and a compound carries its elements' errors in proportion.", "The states at the Fermi level are averaged over about 0.1 eV.", "A label such as V1 counts that element's sites, in the structure's order.", "The formation energy is relative to ω-Zr (lower in r²SCAN than its usual form), bcc V and α-rhombohedral B.", "Our list of phases has no other structure of this formula, so none was compared."], "values": {"formation_energy_eV_per_atom": -0.785, "energy_above_hull_meV_per_atom": 111, "cohesive_energy_eV_per_atom": 6.34, "band_gap_eV": 0.0, "states_at_fermi_level_per_eV_per_atom": 0.31, "unenhanced_sommerfeld_coefficient_mJ_per_K2_per_mol_of_atoms": 0.73, "density_g_per_cm3": 5.88, "volume_Å3_per_atom": 10.14, "magnetic_order": "none", "dimensions_of_bonding": 3, "is_polar": true, "nearest_neighbours_Å": {"B–B": 1.75, "V–B": 2.21, "Zr–B": 2.44}, "neighbours": {"Zr": "7 B (4 at 2.44, 2 at 2.53 and 1 at 2.58 Å), 6 V (4 at 2.93 and 2 at 3.06 Å) and 4 Zr (2 at 3.03 and 2 at 3.13 Å)", "V1": "7 B (4 at 2.28, 2 at 2.29 and 1 at 2.33 Å) and 10 V (6 at 2.74, 2 at 3.03 and 2 at 3.13 Å)", "V2": "7 B (2 at 2.21, 4 at 2.28 and 1 at 2.33 Å), 8 V (4 at 2.74, 2 at 3.03 and 2 at 3.13 Å) and 2 Zr at 3.06 Å", "V3": "6 B at 2.26 Å, 6 V (2 at 2.74, 2 at 3.03 and 2 at 3.13 Å) and 4 Zr at 2.93 Å", "B1": "2 B at 1.82 Å (113° apart), 6 V (4 at 2.26 and 2 at 2.29 Å) and 1 Zr at 2.58 Å", "B2": "2 B at 1.75 Å (119° apart), 5 V (4 at 2.28 and 1 at 2.33 Å) and 2 Zr at 2.53 Å", "B3": "2 B at 1.82 Å (113° apart) and 7 V (2 at 2.26, 4 at 2.28 and 1 at 2.33 Å)", "B4": "2 B at 1.75 Å (119° apart), 2 V at 2.21 Å and 4 Zr at 2.44 Å"}, "lowest_mixture_of_other_formulas": [{"formula": "V3B2", "space_group": "P4/mbm", "share_of_atoms": 0.625, "formation_energy_eV_per_atom": -0.796, "structure_is_from": "the Materials Project"}, {"formula": "ZrB2", "space_group": "P6/mmm", "share_of_atoms": 0.375, "formation_energy_eV_per_atom": -1.063, "structure_is_from": "the Materials Project"}], "energy_above_that_mixture_meV_per_atom": 111}, "structure": {"cell": {"a": 3.025, "b": 3.132, "c": 8.566}, "sites": [["Zr", "1a", 0, 0, 0], ["V", "1b", 0, 0.5, 0.4957], ["V", "1c", 0.5, 0, 0.6901], ["V", "1d", 0.5, 0.5, 0.2289], ["B", "1a", 0, 0, 0.3011], ["B", "1b", 0, 0.5, 0.7681], ["B", "1c", 0.5, 0, 0.4184], ["B", "1d", 0.5, 0.5, 0.8714]], "relaxed_in": "r²SCAN", "before_relaxation": {"source": "a guess, made by putting other elements into a structure that a learned potential had relaxed, and scaling its cell", "space_group": "Pmm2", "cell": {"a": 3.003, "b": 3.169, "c": 8.458}, "sites": [["Zr", "1a", 0, 0, 0], ["V", "1b", 0, 0.5, 0.499], ["V", "1c", 0.5, 0, 0.703], ["V", "1d", 0.5, 0.5, 0.2175], ["B", "1a", 0, 0, 0.299], ["B", "1b", 0, 0.5, 0.7878], ["B", "1c", 0.5, 0, 0.4159], ["B", "1d", 0.5, 0.5, 0.897]]}}, "notes_on_the_results": {"notes": ["DFT reaches this structure both by itself and after a learned potential has taken the relaxation's first steps. No distortion of lower symmetry was looked for, except any that an order of spins or orbitals brings, so the crystal may be unstable against one.", "No lower state came from starting with parallel spins."]}, "run_times": {"relaxation_and_ground_state": ["The learned potential PET-OMat, first guess at the structure, which DFT may not use (8 atoms): 9 s on 4 vCPUs (AMD EPYC).", "r²SCAN single point, 6 runs (8 atoms): from 9 s (384 k-points, light settings) to 17 s (1,056 k-points) on 4 vCPUs (AMD EPYC), summing to 79 s.", "r²SCAN relaxation, 2 runs (8 atoms): 9 s (432 k-points, 6 steps) and 13 s (1,056 k-points, 5 steps) on 16 vCPUs (AMD EPYC).", "r²SCAN relaxation (8 atoms, 196 k-points, 5 steps): 14 s on 4 vCPUs (AMD EPYC).", "r²SCAN single point with band energies (8 atoms, 540 k-points, bands at 452 k-points): 8 s on 16 vCPUs (AMD EPYC).", "Together these used 15 vCPU-minutes."]}}